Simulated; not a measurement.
{"formula": "La11Au4Al9", "space_group": "Cmmm", "property": "electric field gradients and quadrupole couplings", "method": {"name": "r²SCAN", "program": "dft", "known_error": "These runs use's own PAW data, which differ from the ground state's."}, "notes": ["The gradients are for atoms at rest. Vzz is the tensor's principal value of largest size. A coupling is the size of eQVzz/h, for the isotope's tabulated quadrupole moment Q (Stone, IAEA, INDC(NDS)-0833, 2021). A site's number counts its element's sites in the structure's order.", "Spin–orbit coupling is left out, which can move the gradients at and beside Au. In our tests it moved some heavy elements' by next to nothing, and Bi's in Bi₂Se₃ by over half."], "caution": "Some of these results are doubtful; see the notes after them.", "values": {"sites": {"La1": {"Vzz_1e21_V_per_m2": 13.3, "asymmetry": 0.13, "isotope": "139La", "quadrupole_coupling_size_MHz": 66.3, "highest_NQR_line_MHz": 14.2}, "La2": {"Vzz_1e21_V_per_m2": 4.52, "asymmetry": 0.32, "isotope": "139La", "quadrupole_coupling_size_MHz": 22.5, "highest_NQR_line_MHz": 4.77}, "La3": {"Vzz_1e21_V_per_m2": 12.8, "asymmetry": 0.21, "isotope": "139La", "quadrupole_coupling_size_MHz": 63.8, "highest_NQR_line_MHz": 13.6}, "La4": {"Vzz_1e21_V_per_m2": 4.36, "asymmetry": 0.71, "isotope": "139La", "quadrupole_coupling_size_MHz": 21.7, "highest_NQR_line_MHz": 4.41}, "La5": {"Vzz_1e21_V_per_m2": 13.8, "asymmetry": 0.75, "isotope": "139La", "quadrupole_coupling_size_MHz": 68.9, "highest_NQR_line_MHz": 13.9}, "Au": {"Vzz_1e21_V_per_m2": 38.1, "asymmetry": 0.36, "Vzz_axis": "along c", "isotope": "197Au", "quadrupole_coupling_size_MHz": 504, "highest_NQR_line_MHz": 257}, "Al1": {"Vzz_1e21_V_per_m2": 0.39, "asymmetry": 0.4, "isotope": "27Al", "quadrupole_coupling_size_MHz": 1.37, "highest_NQR_line_MHz": 0.398}, "Al2": {"Vzz_1e21_V_per_m2": 1.69, "asymmetry": 0.87, "isotope": "27Al", "quadrupole_coupling_size_MHz": 6.0, "highest_NQR_line_MHz": 1.62}, "Al3": {"Vzz_1e21_V_per_m2": 0.93, "asymmetry": 0.94, "isotope": "27Al", "quadrupole_coupling_size_MHz": 3.3, "highest_NQR_line_MHz": 0.881}}}, "structure": {"cell": {"a": 14.685, "b": 22.237, "c": 3.909}, "sites": [["La", "2a", 0, 0, 0], ["La", "4g", 0.3026, 0, 0], ["La", "4i", 0, 0.1629, 0], ["La", "4i", 0, 0.3702, 0], ["La", "8p", 0.2306, 0.1794, 0], ["Au", "8q", 0.1581, 0.3974, 0.5], ["Al", "2c", 0.5, 0, 0.5], ["Al", "8q", 0.0978, 0.269, 0.5], ["Al", "8q", 0.1484, 0.0704, 0.5]], "relaxed_in": "r²SCAN", "starting_structure": "a guess, made by putting other elements into a known structure and scaling its cell"}, "ground_state": {"method": "r²SCAN", "program": "dft", "energy_above_hull_meV_per_atom": 69, "magnetic_order": "none"}, "notes_on_the_results": {"notes": ["By Löwdin's projections in the DFT code, Au's d orbitals hold 9.51 electrons, and dxy + dx²−y² − (dxz + dyz)/2 − dz² is +0.01, with z along the axis of Vzz. These counts move charge from anions to cations, so they compare only between sites with like neighbours, and to about 0.03 electron. A positive imbalance makes Vzz more positive, but uneven p orbitals, which aren't counted, often outweigh it.", "The gradient at Au is less sure than the known error says. Those of linear gold(I) were 11 to 38% too small, and those of square-planar gold(III) up to 1.9 mm/s off, most of all where the measured one is near zero.", "At La1, La2, La3, La4, La5, Al1, Al2 and Al3, a coarser mesh of k-points may change the gradient by up to a quarter, or by 0.04 × 10²¹ V/m² where it is small.", "Where the asymmetry is near 1, Vzz's sign and axis say little."]}, "run_times": {"this_property": ["r²SCAN single point with electric field gradients (24 atoms, 288 k-points): 2.5 min on 4 vCPUs (Intel Xeon).", "r²SCAN single point with electric field gradients on a coarser k-mesh as a check (24 atoms, 168 k-points): 3.2 min on 4 vCPUs (Intel Xeon).", "r²SCAN single point (24 atoms, 168 k-points): 28 s on 16 vCPUs (AMD EPYC).", "Together these used 30 vCPU-minutes."]}}